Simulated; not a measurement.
{"formula": "TaGa3", "space_group": "I4/mmm", "property": "phonon-limited electrical resistivity", "method": {"name": "Harmonic phonons and their coupling to the electrons by linear response in PBEsol, with spin–orbit coupling, and then the Boltzmann equation, whose result our own script scales to the converged plasma energy", "program": "dft", "known_error": "In our tests on 16 heavy metals it gave 0.6 to 1.3 times the measured resistivities, and typically 0.85 times."}, "notes": ["The mesh of phonons stands for a supercell 11 Å wide. The electrons' smearing of 0.4 eV, with which the phonons were calculated, can hide a weak charge-density wave. For the sums over the Fermi surface, the phonons and their coupling were interpolated onto a much denser mesh.", "The resistivity that is given without an axis is the inverse of the conductivity's mean over directions, the mean free path is a mean too, and the plasma energy a root mean square.", "In our tests on 19 superconductors, which were without spin–orbit coupling, λ in PBEsol missed the value inferred from experiment by a factor of 1.4 on average.", "It's in PBEsol since we don't run r²SCAN's linear response with spin–orbit coupling."], "caution": "Some of these results are doubtful; see the notes after them.", "values": {"resistivity_300K_microohm_cm": 38, "resistivity_by_axis_300K_microohm_cm": {"a": 34, "c": 50}, "resistivity_rise_300K_percent_per_K": 0.36, "resistivity_77K_microohm_cm": 6.4, "resistivity_of_8nm_wire_along_best_of_three_axes_300K_microohm_cm": 94, "current_weighted_mean_free_path_300K_nm": 16, "drude_lifetime_300K_fs": 26, "electronic_thermal_conductivity_by_wiedemann_franz_300K_W_per_m_K": 19, "plasma_energy_eV": 2.2, "plasma_energy_by_axis_eV": {"a": 2.3, "c": 2.1}, "root_mean_square_fermi_speed_1e6_m_per_s": 0.43, "states_of_both_spins_at_fermi_level_per_eV_per_atom": 0.16, "electron_phonon_coupling_lambda": 0.15, "transport_electron_phonon_coupling": 0.16, "phonon_energy_below_which_half_of_the_transport_coupling_lies_meV": 15, "phonon_energy_below_which_half_of_the_resistivity_at_77K_lies_meV": 13}, "structure": {"cell": {"a": 3.789, "c": 8.668}, "sites": [["Ta", "2a", 0, 0, 0], ["Ga", "2b", 0, 0, 0.5], ["Ga", "4d", 0, 0.5, 0.25]], "relaxed_in": "r²SCAN", "starting_structure": "a calculated one from the Materials Project"}, "ground_state": {"method": "r²SCAN", "program": "dft", "energy_above_hull_meV_per_atom": 5, "magnetic_order": "none"}, "notes_on_the_results": {"notes": ["The values aren't for the structure given, but for the one to which it relaxes again in PBEsol without spin–orbit coupling, where its volume is 1.0% smaller.", "In μΩ cm, the resistivity is 1207 times the transport coupling, λ_tr, over the square of the plasma energy in eV, times 0.96 for how fully 300 K excites the phonons, and times 1.02 for the rest: the current favours the states that scatter least, and the bands change within kT of the Fermi level. The rise with temperature and the value at 77 K are by Ziman's formula, which at 77 K lay 10 to 80% above the full Boltzmann equation in our tests.", "The wire is a square one along a, the best of three directions at right angles, whose walls scatter every electron diffusely. Wires in other directions may differ: in our two tests on cubic metals, they gave up to 7% more in NiAl, and about twice as much in ReO₃.", "The mean free path isn't scaled to the converged plasma energy, and its convergence with the mesh for the Fermi surface wasn't checked. With an eighth of the points on the mesh for the Fermi surface, the resistivity comes out 1% higher, and the wire's differs by under 1%. The density of states on the mesh for the Fermi surface is 9% below the converged one, so λ is probably about as much too low. The figure that is given for the states at the Fermi level is the converged one, and not the mesh's. There were 2 runs, in which the phonons' mesh, the k-points and the Fermi surface's mesh stood for supercells of the following widths. At 11, 34 and 83 Å, the Fermi surface wasn't well resolved, and λ was 0.15. The run at 11, 34 and 113 Å gave this result. The phonons' own mesh wasn't refined. The phonons were calculated directly at none of the wavevectors that would double the primitive cell, so an instability there could be missed."]}, "run_times": {"this_property": ["PBEsol single point (4 atoms, 147 k-points): 3 s on 4 vCPUs (AMD EPYC).", "PBEsol relaxation (4 atoms, 600 k-points, 5 steps): 9 s on 4 vCPUs (Intel Xeon).", "PBEsol relaxation (4 atoms, 3,888 k-points, 5 steps): 6 s on 16 vCPUs (AMD EPYC).", "PBEsol+SOC DFPT electron–phonon coupling with its ground state, Boltzmann resistivity and Eliashberg equations, 2 runs (4 atoms, 9×9×9 k-mesh, 3×3×3 q-mesh): 64 min (22×22×22 fine k- and q-mesh) and 69 min (30×30×30 fine k- and q-mesh) on 60 vCPUs (Intel Xeon).", "Together these used 133 vCPU-hours."]}}